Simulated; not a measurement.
{"formula": "MgPdPt3", "space_group": "P2_1/m", "property": "orbital make-up of the electronic states", "method": {"name": "r²SCAN, with Löwdin's projections of the states", "program": "our DFT code", "known_error": "In our tests on 61 crystals, our DFT code and VASP agreed within 0.05 eV on a centre and 1 point on a share nine times in ten, but another choice of orbitals often changes a share by 10 to 60% of itself, and typically moves a centre by 0.1 eV, or by 0.3 for an early metal's d and 0.7 for a metal's p."}, "notes": ["Our DFT code projects the states on free atoms' orbitals, made orthogonal by Löwdin's method, and our own script averages over energy, so counts and shares are approximate.", "A shell's centre is the mean energy of the middle 80% of its filled states, over all its element's atoms, and its marks are the means around their 10% and 90% points. Its count includes its share of the bonds, so a formally empty shell has one too.", "Energies are from the Fermi level, and states are counted down to −12 eV. A shell may have gaps between its marks, so its centre is a mean and needn't be a level. Weight in a distant band can pull a mark far out, and the centre too.", "Densities of states are of both spins, and are converged to about 5%, except beside narrow peaks and in dips. Those at the Fermi level are averaged over about 0.1 eV, so beside a steep edge they take in its tail.", "The rest of the states lies in shells that aren't named, such as most elements' outer s, or in no orbital, as between the atoms. Most metals' empty p shells aren't projected on, so their neighbours' counts and shares take in part of that weight.", "These states are calculated without spin–orbit coupling, which would split Pt 5d."], "structure": {"cell": {"a": 6.178, "b": 3.961, "c": 6.244, "beta": 90.65}, "sites": [["Mg", "2e", 0.2464, 0.25, 0.25], ["Pd", "2e", 0.0527, 0.25, 0.8533], ["Pt", "2e", 0.4484, 0.25, 0.6463], ["Pt", "2e", 0.643, 0.25, 0.0546], ["Pt", "2e", 0.8537, 0.25, 0.4494]], "relaxed_in": "r²SCAN", "starting_structure": "a calculated one from the Alexandria database"}, "values": {"filled_shells": {"Pd 4d": {"electrons_per_atom": 9.4, "centre_eV": -2.74, "lower_mark_eV": -5.0, "upper_mark_eV": -0.8}, "Pt 5d": {"electrons_per_atom": 9.1, "centre_eV": -3.21, "lower_mark_eV": -5.5, "upper_mark_eV": -0.8}}, "states_at_the_fermi_level_per_eV_per_atom": 0.83, "mean_states_per_eV_per_atom_in_ranges_from_the_fermi_level": {"−1.5 to 0 eV": 1.14, "−0.3 to 0 eV": 1.06, "0 to 0.3 eV": 0.7, "0 to 1.5 eV": 0.42}, "shares_at_the_fermi_level_percent": {"Pt 5d": 70, "Pd 4d": 21, "the rest": 9}, "states_at_the_fermi_level_per_eV_per_atom_of_its_element": {"Pd 4d": 0.86, "Pt 5d": 0.97}}, "ground_state": {"method": "r²SCAN", "program": "our DFT code", "energy_above_hull_meV_per_atom": 71, "magnetic_order": "none"}, "notes_on_the_results": {"notes": ["Within 1.5 eV of the Fermi level the density of states, per eV and atom and averaged over about 0.1 eV, is highest (1.54) at −1.20 eV. Within 1.5 eV of the Fermi level it is lowest (0.27) at +1.40 eV."]}, "run_times": {"this_property": ["Our DFT code, r²SCAN single point with density of states (10 atoms, 324 k-points, 2,057-point k-mesh for the density of states): 42 s on 16 vCPUs (AMD EPYC)."]}}